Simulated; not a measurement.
{"formula": "MgTe", "space_group": "P6_3mc", "property": "an insulator's quasiparticle gap, as photoemission measures it", "method": {"name": "G₀W₀, starting from the crystal as relaxed in r²SCAN+rVV10", "program": "dft", "settings": {"start": "HSE06"}, "as_run": ["G₀W₀ from HSE06, by the DFT code, on the structure that r²SCAN+rVV10 relaxed in the DFT code, with the screening's full dependence on frequency and without spin–orbit coupling or phonons."], "by_quantity": ["band gap, least direct gap: G₀W₀ from HSE06"], "in_general": "One step of many-body perturbation theory corrects a starting functional's band edges for screened exchange and correlation. Excitons, phonons and spin–orbit coupling, which usually lower absorption edges, are left out. Started from r²SCAN it averaged 0.1 eV above 24 simple solids' measured gaps, and started from HSE06 0.3, scattering by 0.2. From r²SCAN, shallow filled d levels left gaps too narrow, by 1.4 eV in CuCl and 0.5 in ZnO, probably partly because our basis is incomplete. The DFT code calculates the quasiparticle levels. Our own scripts extrapolate them in plane waves and k-points, interpolate the corrections onto the crystal's denser bands, and for heavy atoms may estimate spin–orbit coupling from its effect in r²SCAN."}, "notes": ["G₀W₀ from HSE06, by the DFT code, on the structure that r²SCAN+rVV10 relaxed in the DFT code, with the screening's full dependence on frequency and without spin–orbit coupling or phonons."], "structure": {"cell": {"a": 4.559, "c": 7.426}, "sites": [["Mg", "2b", "1/3", "2/3", 0], ["Te", "2b", "1/3", "2/3", 0.3762]], "relaxed_in": "r²SCAN+rVV10", "starting_structure": "a measured one from the Crystallography Open Database"}, "values": {"band_gap_by_G₀W₀_from_HSE06_in_eV": 4.21, "least_direct_gap_by_G₀W₀_from_HSE06_in_eV": 4.21, "excess_of_the_least_direct_gap_over_the_band_gap_by_G₀W₀_from_HSE06_in_eV": 0}, "notes_on_the_results": {"notes": ["Band gap by G₀W₀: 4.21 eV, direct, at Γ.", "In HSE06, G₀W₀'s two edge states lie 3.38 eV apart. With bare exact exchange in place of HSE06's exchange and correlation they would lie 8.6 eV apart, so screening takes back 4.4 eV. The quasiparticles' weights Z are 0.80 at the top and 0.82 at the bottom.", "Convergence: 64 k-points, with the screening and the empty bands cut off at 100 eV, give an unconverged 4.11 eV. Extrapolating the mesh, from 32 and 64 points, changes that by −0.03 eV. Extrapolating the basis, by runs with harder PAW files and cutoffs of up to 260 eV on a coarser mesh, from r²SCAN, and by a remainder that is fitted to higher cutoffs in small cells, changes it by +0.13 eV. The numerical error is about ±0.06 eV, mostly from the basis.", "Spin–orbit coupling narrows r²SCAN's gap by 0.26 eV."], "on_the_method": {"caveats": ["The numerical error is about ±0.06 eV, mostly from the basis."], "uncertainty_of_the_calculation": {"band gap": "0.06 eV"}}}, "run_times": {"this_calculation": ["G₀W₀@HSE06 quasiparticle energies with their ground state, 2 runs (4 atoms, 330 bands, 100 eV screening cutoff): 91 s (32 k-points) and 3.4 min (4×4×4 k-mesh) on 4 vCPUs (AMD EPYC).", "G₀W₀@r²SCAN quasiparticle energies with their ground state, 4 runs (4 atoms, 2×2×2 k-mesh): from 13 s (353 bands, 105 eV screening cutoff) to 3.5 min (1,299 bands, 260 eV screening cutoff) on 4 vCPUs, summing to 5.8 min.", "r²SCAN+rVV10 single point with band energies (4 atoms, 75 k-points, bands at 8 k-points): 4 s on 4 vCPUs (AMD EPYC).", "r²SCAN single point, 2 runs (4 atoms): 2 s (75 k-points) and 3 s (320 k-points) on 4 vCPUs (AMD EPYC).", "r²SCAN single point with band energies, 3 runs (4 atoms, 75 k-points): from 2 s (bands at 3 k-points) to 5 s (bands at 60 k-points) on 4 vCPUs (AMD EPYC), summing to 9 s.", "r²SCAN+SOC single point with band energies (4 atoms, 75 k-points, with a search for the band edges over many further k-points): 16 s on 16 vCPUs (AMD EPYC).", "Together these used 49 vCPU-minutes."]}}